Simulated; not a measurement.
{"formula": "Ba3MgNp2O9", "space_group": "P-3m1", "property": "magnetic ground state among collinear orders", "method": {"name": "r²SCAN", "program": "dft", "known_error": "On compounds of Ce, Yb and the actinides in our tests, it told rightly whether a magnet has a net moment or is an antiferromagnet in 29 of 41, and gave moments to 30 of 43 that have no magnetic order."}, "notes": ["The moments are spins alone, and a site's is that within a sphere whose radius is about 0.4 of its atom's shortest bond.", "A label such as O1 counts that element's sites, in the structure's order.", "The values with spin–orbit coupling rest on a further run, with no atom moved and the spins started along c. All the others leave it out. A small change in an actinide's spin doesn't show that the coupling matters little.", "A partly filled 5f shell has several states in r²SCAN, and a calculation can end in one that is up to 0.1 eV per atom above the lowest, with another gap and another ranking of the magnetic orders.", "The moments on neptunium are the spins alone, without the orbital moment, which opposes the spin and is usually as large or larger. The real moments on neptunium, and their order, may be quite different, or they may vanish.", "r²SCAN puts the filled 5f levels of neptunium too high and the empty ones too low, so the real gap may be much wider than r²SCAN's, as it was by 1.5 to 2 eV in our tests of three dioxides.", "With spin–orbit coupling a gap in r²SCAN is usually too narrow, so it needn't be nearer the real one than the gap without."], "caution": "Some of these results are doubtful; see the notes after them.", "structure": {"cell": {"a": 6.013, "c": 7.404}, "sites": [["Ba", "1a", 0, 0, 0], ["Ba", "2d", "1/3", "2/3", 0.346], ["Mg", "1b", 0, 0, 0.5], ["Np", "2d", "1/3", "2/3", 0.8219], ["O", "3e", 0.5, 0, 0], ["O", "6i", 0.1668, 0.8332, 0.6657]], "relaxed_in": "r²SCAN", "starting_structure": "a calculated one from the Alexandria database"}, "values": {"magnetic_order": "antiferromagnetic", "kind_of_order_is_decided_in_this_method": false, "net_moment_μB_per_formula_unit": 0.0, "site_moments_μB": {"Np": [1.76, -1.76], "O1": [0.05, -0.05, 0.0], "O2": [0.04, -0.04]}, "with_spin_orbit": {"sizes_of_spin_moments_μB": {"Np": 1.62}}, "without_it_on_the_same_k_points": {"sizes_of_spin_moments_μB": {"Np": 1.76}}, "list_of_orders_from_another_structure_or_filling": [{"order": "spins opposed in 1/3 of the Np–Np pairs at 4.35 Å, 1/3 at 5.91 Å and 2/5 at 7.41 Å", "energy_meV_per_magnetic_atom": -172}, {"order": "spins opposed in 1/3 of the Np–Np pairs at 4.35 Å, 2/3 at 5.91 Å and 4/5 at 7.41 Å", "energy_meV_per_magnetic_atom": -172}, {"order": "the ground state's order (spins opposed in 1/3 of the Np–Np pairs at 4.35 Å, 1/3 at 5.91 Å and 3/5 at 7.41 Å)", "energy_meV_per_magnetic_atom": -171}, {"order": "spins opposed in 2/3 of the Np–Np pairs at 4.35 Å, 1/3 at 5.91 Å and 2/5 at 7.41 Å", "energy_meV_per_magnetic_atom": -171}, {"order": "parallel spins", "energy_meV_per_magnetic_atom": 0}, {"order": "spins opposed in all of the Np–Np pairs at 4.35 Å, none at 5.91 Å and all at 7.41 Å", "energy_meV_per_magnetic_atom": 101}]}, "ground_state": {"method": "r²SCAN", "program": "dft", "energy_above_hull_meV_per_atom": 35}, "notes_on_the_results": {"notes": ["By their coarse meshes of k-points, the list's energies can be several meV off.", "The magnetic order is undecided, since the lowest states are too close to rank with confidence. One of them has a net moment of 4.0 μB per formula unit, and the values are for another. Spins are opposed in 1/3 of the Np–Np pairs at 4.36 Å and in 1/3 at 5.90 Å. The spins form (100) layers 1.7 to 3.5 Å apart, two up and two down. The pairs that O bridges at over 140° are Np–O–Np at 4.36 Å (180°), 1/3 opposed.", "This is the lowest state found from 15 collinear starts. The list's distances and energies, per Np, are from rougher runs with fewer k-points, on the structure to which parallel spins first relaxed. With the two compared states relaxed and with the full k-points, this state lies 0.9 meV per Np below parallel spins. The order that is lowest in the list has no final run to set against this one, so the pattern of the opposed spins is in doubt. The list leaves out further states, from −171 up. In the list, the states at 0 and +101 are metals.", "The starting structure's symmetry leaves electrons in a partly filled degenerate level, which this order's lower symmetry splits. Parallel spins weren't found with the same distortion, so the small difference between the two may hold more than a coupling of the spins.", "Spin–orbit coupling, which the search of orders leaves out, splits an f shell's levels by itself, so the real crystal may gain nothing by distorting.", "In its magnetic order, a distortion strains the crystal by up to 0.6% and shifts atoms by up to 0.02 Å, which is averaged out in the structure that is given.", "The list is from before parallel spins gained 176 meV per Np, so its differences hold much of that gain, and aren't couplings of the spins."]}}